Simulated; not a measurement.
{"formula": "Ca5Ga6O14", "space_group": "Cmc2_1", "property": "dielectric response", "method": {"name": "r²SCAN perturbation theory, at 0 K", "program": "dft", "known_error": "In our tests against measurements, in r²SCAN, electronic permittivities of main-group and closed-shell compounds were typically 4% too high (65 crystals), and static ones under 20 were 4% off (85, mostly measured at room temperature)."}, "notes": ["The indices and the reflectance, at normal incidence, hold well below the gap and above the vibrations, and the polarisability is by Clausius and Mossotti's relation. A single permittivity is a mean over directions, and the single index and the reflectance follow from the mean electronic permittivity. The principal indices are listed lowest first, and the birefringence is their spread.", "Tensors have x along a and y in the plane of a and b, and a Born tensor is that of the atom at its site's listed position, with a row for each direction of the field. An element's sites are numbered in the structure's order.", "The listed frequencies are harmonic, at Γ and transverse, with each degenerate set given once. Stability away from Γ wasn't calculated.", "The static permittivity is for a cell that keeps its shape, so it leaves out any part from a piezoelectric strain.", "The remaining notes are on the crystal's structure and ground state.", "The gap in r²SCAN is typically 20 to 30% too narrow, by our tests."], "structure": {"cell": {"a": 11.491, "b": 11.268, "c": 10.472}, "sites": [["Ca", "4a", 0, 0.0269, 0], ["Ca", "8b", 0.1427, 0.3161, 0.0453], ["Ca", "8b", 0.1586, 0.3998, 0.4974], ["Ga", "4a", 0, 0.1996, 0.3049], ["Ga", "4a", 0, 0.4997, 0.2799], ["Ga", "8b", 0.1437, 0.1453, 0.7371], ["Ga", "8b", 0.244, 0.097, 0.2688], ["O", "4a", 0, 0.1129, 0.6724], ["O", "4a", 0, 0.2005, 0.1314], ["O", "4a", 0, 0.3534, 0.3672], ["O", "4a", 0, 0.4883, 0.1082], ["O", "8b", 0.1253, 0.1245, 0.3795], ["O", "8b", 0.1263, 0.4342, 0.8665], ["O", "8b", 0.1608, 0.1494, 0.9097], ["O", "8b", 0.2138, 0.2781, 0.6626], ["O", "8b", 0.2345, 0.028, 0.654]], "relaxed_in": "r²SCAN", "starting_structure": "a calculated one from the Materials Project"}, "values": {"static_permittivity": 10.5, "electronic_permittivity": 3.23, "ionic_permittivity": 7.26, "refractive_index": 1.8, "principal_refractive_indices": [1.797, 1.797, 1.802], "birefringence": 0.005, "reflectance_below_the_gap": 0.081, "electronic_polarisability_Å3_per_formula_unit": 34.5, "static_permittivity_tensor": [[11.8, 0, 0], [0, 11.8, 0], [0, 0, 7.83]], "electronic_permittivity_tensor": [[3.25, 0, 0], [0, 3.23, 0], [0, 0, 3.23]], "born_charges_e": [{"site": "Ca1", "mean": 2.42, "tensor": [[2.28, 0, 0], [0, 2.48, 0.04], [0, 0.07, 2.51]]}, {"site": "Ca2", "mean": 2.38, "tensor": [[2.16, 0.01, -0.04], [0, 2.54, -0.07], [-0.08, 0.03, 2.43]]}, {"site": "Ca3", "mean": 2.41, "tensor": [[2.45, -0.19, 0.17], [-0.21, 2.17, -0.02], [0.11, 0.04, 2.6]]}, {"site": "Ga1", "mean": 2.59, "tensor": [[2.71, 0, 0], [0, 2.71, -0.06], [0, 0.02, 2.34]]}, {"site": "Ga2", "mean": 2.63, "tensor": [[2.87, 0, 0], [0, 2.4, 0.03], [0, 0.08, 2.62]]}, {"site": "Ga3", "mean": 2.65, "tensor": [[2.73, 0.21, 0.04], [0.12, 2.74, 0.02], [-0.04, 0.01, 2.48]]}, {"site": "Ga4", "mean": 2.62, "tensor": [[2.73, -0.01, -0.05], [-0.13, 2.8, -0.02], [0.04, -0.06, 2.32]]}, {"site": "O1", "mean": -1.92, "tensor": [[-2.65, 0, 0], [0, -1.45, -0.23], [0, -0.26, -1.67]]}, {"site": "O2", "mean": -1.99, "tensor": [[-1.85, 0, 0], [0, -1.87, 0.05], [0, 0.07, -2.24]]}, {"site": "O3", "mean": -2.03, "tensor": [[-1.72, 0, 0], [0, -2.61, -0.05], [0, -0.18, -1.77]]}, {"site": "O4", "mean": -1.93, "tensor": [[-1.97, 0, 0], [0, -1.69, 0.05], [0, 0.02, -2.13]]}, {"site": "O5", "mean": -1.89, "tensor": [[-2.37, 0.28, 0.1], [0.29, -1.71, 0.09], [0.09, 0.12, -1.58]]}, {"site": "O6", "mean": -2.03, "tensor": [[-2.28, 0.36, -0.04], [0.43, -1.78, 0.16], [0.06, 0.04, -2.02]]}, {"site": "O7", "mean": -1.99, "tensor": [[-1.84, -0.04, -0.07], [-0.02, -1.83, -0.14], [-0.09, -0.18, -2.29]]}, {"site": "O8", "mean": -2.04, "tensor": [[-1.62, -0.24, 0.1], [-0.23, -2.56, 0.03], [0.13, 0.04, -1.93]]}, {"site": "O9", "mean": -2.0, "tensor": [[-1.8, 0.33, 0.28], [0.25, -2.36, 0.05], [0.28, 0.05, -1.85]]}], "infrared_active_frequencies_cm-1": [75, 77, 91, 98, 99, 110, 111, 115, 116, 119, 125, 128, 132, 136, 140, 146, 153, 154, 157, 165, 167, 168, 171, 172, 176, 179, 180, 184, 186, 194, 198, 201, 211, 213, 215, 219, 221, 222, 226, 227, 229, 234, 238, 239, 243, 250, 261, 261, 269, 272, 273, 276, 283, 286, 296, 296, 303, 303, 309, 311, 318, 324, 327, 332, 334, 347, 357, 362, 373, 375, 377, 388, 409, 422, 432, 455, 455, 483, 488, 500, 501, 508, 519, 527, 528, 533, 537, 539, 543, 553, 579, 579, 592, 621, 634, 643, 646, 647, 654, 658, 662, 670, 676, 681, 702, 716, 726, 727, 749, 749, 763, 764, 786], "permittivity_that_each_adds": [0.02, 0.59, 0.0, 0.0, 0.22, 0.01, 0.33, 0.0, 0.07, 0.0, 0.13, 0.24, 0.02, 0.07, 0.23, 0.01, 0.11, 0.13, 0.0, 0.09, 0.0, 0.05, 0.01, 0.03, 0.18, 0.0, 0.0, 0.01, 0.01, 0.0, 0.06, 0.0, 0.02, 0.03, 0.03, 0.01, 0.4, 0.12, 0.01, 0.2, 0.13, 0.0, 0.31, 0.04, 0.0, 0.14, 0.02, 0.0, 0.13, 0.07, 0.02, 0.27, 0.0, 0.0, 0.01, 0.18, 0.02, 0.18, 0.13, 0.0, 0.0, 0.07, 0.1, 0.24, 0.02, 0.33, 0.03, 0.01, 0.04, 0.04, 0.13, 0.01, 0.0, 0.02, 0.01, 0.0, 0.04, 0.03, 0.01, 0.01, 0.01, 0.02, 0.01, 0.13, 0.05, 0.01, 0.1, 0.01, 0.11, 0.07, 0.09, 0.0, 0.02, 0.04, 0.05, 0.08, 0.08, 0.05, 0.01, 0.0, 0.0, 0.05, 0.0, 0.0, 0.0, 0.01, 0.0, 0.0, 0.0, 0.0, 0.0, 0.0, 0.02], "other_optical_frequencies_cm-1": [59, 81, 98, 112, 123, 131, 144, 148, 173, 185, 193, 201, 216, 246, 256, 272, 282, 286, 313, 318, 334, 352, 378, 415, 499, 518, 527, 554, 623, 642, 648, 676, 723, 786], "highest_polar_longitudinal_frequency_cm-1": 802}, "ground_state": {"method": "r²SCAN", "program": "dft", "energy_above_hull_meV_per_atom": 2, "magnetic_order": "none"}, "notes_on_the_results": {"notes": ["Of the 7.26 that the ions add to the mean permittivity, 0.59 comes from the vibration at 77 cm⁻¹ (kinetic energy 39% Ca, 36% O and 26% Ga). The polar vibrations' mean frequency, weighted by what each adds and taken over inverse squares, is 163 cm⁻¹.", "The lowest optical vibration's kinetic energy is 57% Ga, 27% O and 17% Ca, and the highest one's 93% O."]}, "run_times": {"this_property": ["r²SCAN DFPT Γ-point phonons, permittivity and Born charges with their ground state (50 atoms, 16 k-points, 128-point k-mesh for the field's response in a reduced basis): 2.0 h on 16 vCPUs (Intel Xeon)."]}}